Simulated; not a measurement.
{"formula": "YMn7O12", "space_group": "Im-3", "property": "surface energy and work function", "of": {"face": "(1 1 0)", "terminations": ["2 O, with O at 0.22 Å beneath it as cut", "2 O, with O at 0.91 Å beneath it as cut"]}, "method": {"name": "r²SCAN on a slab", "program": "dft", "known_error": "In our r²SCAN tests on four faces of Fe and Ni, work functions were 0.25 to 1.0 eV too low, and Fe's mean surface energy matched measurement; other magnets' are untested."}, "notes": ["The slab was started in the crystal's magnetic order, and no other was tried at the face.", "The surface stress is rough: in our test on one face of a metal, it went from 0.8 to 1.9 N/m with the mesh and the thickness.", "The moments are sizes, for each element's outermost atoms, however deep those lie. Each is within a sphere whose radius is about 0.4 of its atom's shortest bond, so a change in that bond at the face changes the value by that alone.", "The cut breaks 12.9 Mn–O (1.93 to 1.98 Å) and 7.7 Y–O (2.60 Å) bonds per nm², for the two new faces together.", "The slab's two sides differ, so its energy and stress are their means, and any pair of numbers is in the order of the terminations.", "The slab's atoms weren't shaken in DFT, so any distortion that orders the orbitals at the face may have been missed. In our tests with a U on six faces whose ions have a choice of orbitals, shaking lowered two surface energies, by 12 and 23%.", "The slab is bare and stoichiometric. A learned potential (PET-OMat) chose its cut and starting positions, from which r²SCAN relaxed it, with its middle held. A reconstruction may have been missed, and no other thickness was tried.", "The remaining notes are on the crystal's structure and ground state.", "Without a U, r²SCAN can turn an insulating oxide or halide with moments into a metal.", "r²SCAN can give a metal moments that are too large, or that the real one lacks, and can choose the wrong order.", "r²SCAN's large moments on Mn made several metals' volumes over 5% too large in our tests."], "caution": "Some of these results are doubtful; see the notes after them.", "values": {"mean_surface_energy_J_per_m2": 1.12, "work_function_eV": [4.97, 5.17], "mean_tensile_surface_stress_averaged_over_directions_N_per_m": 3.6, "outer_atoms_move_out_from_slab_middle_A": [{"O": -0.09}, {"O": -0.27}], "moment_within_spheres_of_topmost_atoms_μB": [{"Mn": 3.2}, {"Mn": {"least": 3.23, "greatest": 3.8}}], "their_moment_within_spheres_in_the_crystal_μB": [{"Mn": 3.38}, {"Mn": 3.4}]}, "structure": {"cell": {"a": 7.403}, "sites": [["Y", "2a", 0, 0, 0], ["Mn", "6b", 0, 0.5, 0.5], ["Mn", "8c", 0.25, 0.25, 0.25], ["O", "24g", 0, 0.1736, 0.3049]], "relaxed_in": "r²SCAN", "starting_structure": "a calculated one from the Open Quantum Materials Database", "slab": {"atoms": 40, "thickness_A": 10.5, "surface_cell": {"a": 6.41, "b": 6.41, "gamma": 109.5}}}, "ground_state": {"method": "r²SCAN", "program": "dft", "energy_above_hull_meV_per_atom": 45, "magnetic_order": "ferromagnetic"}, "notes_on_the_results": {"notes": ["In r²SCAN+U (U = 1.7 eV on Mn) the crystal is a metal. Here it's relaxed and cut without the U, which our slabs keep only for closed shells, or for magnets with a clear gap. The slab's d or f electrons may still have settled in other orbitals than the crystal's, which isn't checked directly.", "The remaining notes are on the crystal's structure and ground state.", "The Mn ions lie on a symmetry axis and, by a rough count from the net moment, may have their d level partly filled, and no run started from a Jahn–Teller distortion that alternates from ion to ion. So r²SCAN could have missed a gap that needs such a distortion, or an order of the orbitals or charges."]}, "run_times": {"this_property": ["The learned potential PET-OMat, first guess at the structure, which DFT may not use (20 atoms): 10 s on 4 vCPUs (AMD EPYC).", "The learned potential PET-OMat, screening and relaxations of candidate slabs, 4 runs: from 2.3 min (at most 96 atoms, 1 face) to 3.7 min (at most 148 atoms, 5 faces) on 16 vCPUs (AMD EPYC), summing to 11 min.", "r²SCAN relaxation in a fixed cell, 3 runs (spin-polarised, cell with vacuum): from 95 s (40 atoms, 36 k-points, 5 steps) to 7.4 min (80 atoms, 24 k-points, 7 steps) on 16 vCPUs (AMD EPYC), summing to 12 min.", "r²SCAN single point, 6 runs (spin-polarised): from 94 s (20 atoms, 1,152 k-points) to 8.4 min (80 atoms, 54 k-points, cell with vacuum) on 16 vCPUs (AMD EPYC), summing to 24 min.", "Together these used 13 vCPU-hours.", "These runs were for 3 cuts of its faces together."]}}